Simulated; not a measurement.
{"formula": "(CO2)(Cl2)", "space_group": "C2/m", "property": "refractive index and optical absorption", "method": {"name": "r²SCAN+rVV10 by independent particles, moved to HSE06's gap, without excitons, local fields, phonons or spin–orbit coupling", "program": "dft", "known_error": "In our tests on three crystals of molecules or rare-gas atoms the refractive index was 6 to 9% too high, partly because their relaxed cells are denser than the measured ones."}, "notes": ["Local fields, which are strong in a molecule or a molecular ion, would lower the index most along its bonds, and can halve the birefringence, though they hardly changed a carbonate's.", "The onsets rest on HSE06's gap, which is too narrow in such crystals, and leave out excitons, which lower a real edge and so take back much of that error, or reverse it. In our two tests, that gap lay 0.3 and 0.4 eV above the measured edge of absorption.", "Coordinates of k are in the reciprocal axes of the conventional cell.", "The remaining notes are on the crystal's structure and ground state.", "In a crystal of molecules, the gap in r²SCAN+rVV10 was typically 35 to 45% narrower than by G₀W₀ in our tests."], "values": {"refractive_index_at_long_wavelengths": 1.6, "electronic_permittivity": 2.56, "refractive_index_at_589_nm": 1.62, "refractive_index_at_589_nm_by_polarisation": {"along b": 1.46, "at 47° from a": 1.47, "at 28° from c": 1.89}, "birefringence_at_long_wavelengths": 0.413, "birefringence_at_589_nm": 0.43, "abbe_number": 54, "onset_of_direct_absorption_at_1_per_μm_eV": 4.76, "onset_above_band_gap_eV": 0.17, "onset_of_direct_absorption_at_10_per_μm_eV": 6.92, "direct_absorption_at_589_nm_per_μm": 0, "efficiency_of_an_ideal_solar_cell_0.5_μm_thick_by_direct_absorption_percent": 0.0}, "structure": {"cell": {"a": 4.776, "b": 5.78, "c": 7.424, "beta": 108.72}, "sites": [["C", "2a", 0, 0, 0], ["O", "4i", 0.1666, 0, 0.9155], ["Cl", "4i", 0.4272, 0, 0.6115]], "relaxed_in": "r²SCAN+rVV10", "starting_structure": "a calculated one from the Alexandria database"}, "ground_state": {"method": "r²SCAN+rVV10", "program": "dft", "energy_above_hull_meV_per_atom": 27, "magnetic_order": "none"}, "notes_on_the_results": {"notes": ["Every transition is moved up by 1.33 eV, which makes the least direct gap 4.76 eV, as in HSE06. The band gap in HSE06 is 4.59 eV, and without phonons nothing is absorbed between the two.", "The transition across r²SCAN+rVV10's least direct gap, at a point near k = (0.53, 0.31, 0.03), is weak: its Kane energy 2|p|²/m is 0.01 eV, as a mean over polarisations. No transition at that point up to 3.0 eV higher has a mean Kane energy of 1 eV.", "The polarisations' onsets lie close together: their spread, from where one reaches 1 per μm to where all do, is 0.07 eV.", "Up to 12 eV, the mean ε₂, smoothed by 0.1 eV, has 5 peaks, of which the lowest in energy and the most prominent are 0.33 at 4.9 eV, 0.43 at 7.0 eV, 14 at 9.6 eV and 5.7 at 10.6 eV."]}, "run_times": {"this_property": ["HSE06 single point with band energies (5 atoms, 48 k-points, bands at 7 k-points): 5 s on 16 vCPUs (Intel Xeon).", "r²SCAN+rVV10 single point with independent-particle optics (5 atoms, 180 k-points, 35 bands, k·p interpolation between the k-points): 15 s on 4 vCPUs (Intel Xeon).", "r²SCAN+rVV10 single point with independent-particle optics (5 atoms, 180 k-points, 1 k-point for the optics, 10 empty bands): 9 s on 4 vCPUs (Intel Xeon).", "Together these used 2.9 vCPU-minutes."]}}